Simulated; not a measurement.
{"material": "amorphous SiO₂/largely crystalline HfO₂ with an oxide layer of 75% Al and 25% Ca", "family": "dipole layers between amorphous silica and largely crystalline hafnia", "design": {"dopant": "Ca", "codopant": "Al", "share": 75}, "added_cations_1e14_per_cm2": {"Al": 5.44, "Ca": 1.81}, "method": "Learned potentials made this structure. NEP89 quenched the two films, and PET-MAD relaxed them, and then, with every mass set to 25 u, melted the middle of the stack at 5000 K, held it at 3200 K for 4.5 ps, cooled it to 1400 K in 9 ps and then to 100 K, and relaxed it. r²SCAN at 500 eV (PAW, Γ point, dipole correction) then relaxed it for up to 12 steps, towards 0.12 eV/Å. Atoms tagged 0 stayed where the potentials put them, and those tagged 2 moved as one body. The undoped stacks' and crystalline oxides' values were calculated beforehand in the DFT code, with the same PAW files. A threshold shift is the vacuum step of a blank, which is the same stack with a layer of HfO₂, less this stack's.", "check_against_measurements": "This method missed its check: for six elements, differences between mean shifts were 0.32 V off, where 0.25 was allowed and predicting no change gives 0.44. That supports a large change's direction, and not its size. The other quantities are unchecked. Measured with Al alone, in other stacks: +40 mV for each 10¹⁴/cm² (Suarez-Segovia et al., IEEE Electron Device Letters), and +0.12 V for 0.56 nm of its oxide (Zheng et al., IEEE Transactions on Electron Devices, 2022). No measured shift was compared for Ca.", "limits": "There is no silicon channel, gate metal or fixed charge, and the layer was put at the interface by hand. The potentials have no explicit long-range electrostatics. PET-MAD's energies favour large dipoles more than r²SCAN's do, so it probably exaggerates differences between layers. The slab's free faces can set its gap. The melt's height is fixed by an assumed volume for each oxide, which the added thickness mostly repeats.", "note": "This is one small glass. Its step scatters from glass to glass by 0.6 to 1.2 V, depending on the layer, so only the mean of many is a prediction. A state's shares are as the DFT code divides it among the atoms, and another division would give other shares.", "zero_of_the_shifts": "The blank only adds HfO₂ to HfO₂, which should shift nothing, yet its vacuum step lies 0.26 ± 0.05 V from that of the stack with no layer, for an unknown cause. So the zero of these shifts is unsure by about that much, and those from the blank were mostly more negative than the measured ones. This layer's mean shift is negative from the blank and positive from the stack with no layer, so the calculation doesn't show which way it moves a threshold.", "threshold_shift_of_all_cells_V": {"mean": -0.211, "standard_error": 0.076, "cells": 126, "mean_from_the_stack_with_no_layer": 0.06}, "r2SCAN": {"vacuum_step_hafnia_less_silica_eV": -0.884, "slab_gap_eV": 3.905, "highest_filled_state_shares": {"O": 0.96, "Si": 0.0, "Hf": 0.04, "Al": 0.0, "Ca": 0.0}, "lowest_empty_state_shares": {"O": 0.61, "Si": 0.04, "Hf": 0.17, "Al": 0.15, "Ca": 0.03}, "threshold_shift_V": 0.136, "largest_force_left_eV_per_angstrom": 0.137, "dopants": {"Al": {"effective_coordination_number": 3.88, "oxygen_bond_angstrom": 1.765, "share_of_its_oxygens_on_Si": 0.45, "share_of_its_oxygens_on_Hf": 0.5}, "Ca": {"effective_coordination_number": 6.83, "oxygen_bond_angstrom": 2.473, "share_of_its_oxygens_on_Si": 0.73, "share_of_its_oxygens_on_Hf": 0.33}}, "Si_O_Si_bridges": 41, "oxygens_on_one_Si": 15, "O_O_bonds": 0}, "structure_from_the_learned_potentials": {"cell_angstrom": [10.5, 10.5, 28.0], "elements": "O Si Si O Si Si O O O O O O O O Si Si O Si O O Si O Si O O O O O O O O O Si Si Si Si O Si O O O O O O O O O Si Si Si O O Si O Si Si Si O O Si O Si O O O O O O O O Si O O O O Hf O Hf Hf O O Hf O O Hf O O O O O O O O O Hf O O O O Hf Hf O Hf Hf Hf O O Hf O Hf O O Hf Hf Hf O Hf O Hf Hf O Hf O O O O O O O O O O O O Hf O O Hf O O Hf Hf O O Al Al O O Ca Al O Al O O O Ca O Al O O Al O O", "tags": "0011110101001001111010101000011110000011100111111000010001011110000010012121122121112112222211121212122112222122222112121111111221211112222112121111111111111111111", "positions_angstrom": [[3.792, 8.636, 7.403], [7.759, 6.128, 5.67], [9.357, 1.132, 9.088], [2.595, 7.056, 10.814], [10.445, 8.76, 8.683], [10.359, 8.503, 16.181], [2.529, 9.743, 5.474], [4.223, 4.909, 9.616], [0.84, 8.974, 7.277], [9.622, 7.408, 8.538], [9.82, 1.981, 7.805], [0.315, 0.647, 5.785], [0.599, 8.621, 10.208], [5.934, 2.507, 5.379], [5.158, 8.145, 8.144], [1.275, 7.798, 11.424], [1.641, 8.609, 12.766], [3.204, 1.021, 8.83], [3.307, 10.174, 14.337], [5.305, 6.587, 7.762], [1.184, 2.71, 10.375], [7.894, 6.068, 7.281], [5.408, 4.158, 10.458], [7.062, 10.428, 5.334], [6.007, 2.916, 9.667], [6.581, 5.103, 5.222], [7.075, 1.338, 7.532], [5.059, 8.904, 5.096], [7.426, 7.683, 5.261], [5.209, 8.346, 9.711], [0.464, 0.34, 14.298], [5.832, 0.39, 10.205], [8.149, 5.284, 11.129], [0.003, 4.905, 5.809], [1.467, 10.311, 6.558], [2.9, 5.617, 5.603], [6.392, 8.9, 7.402], [5.436, 4.038, 5.687], [2.989, 4.858, 12.23], [6.557, 5.228, 10.78], [7.921, 1.445, 9.74], [0.161, 3.307, 5.656], [8.515, 2.015, 5.483], [8.692, 3.899, 11.825], [9.492, 6.255, 14.578], [0.043, 1.604, 10.074], [2.634, 2.132, 9.889], [9.915, 3.075, 12.675], [6.203, 1.456, 8.913], [7.073, 1.446, 5.913], [10.377, 5.223, 7.408], [4.625, 1.343, 8.111], [3.629, 8.592, 5.767], [8.871, 5.23, 9.685], [6.535, 8.962, 5.762], [9.963, 1.967, 6.185], [4.356, 5.309, 8.027], [1.216, 4.263, 9.918], [9.2, 5.596, 5.088], [4.013, 3.998, 13.096], [5.973, 8.107, 14.159], [4.745, 9.697, 10.472], [9.48, 10.046, 8.78], [1.372, 5.433, 5.135], [4.016, 4.548, 5.016], [2.956, 5.472, 7.228], [5.168, 4.098, 7.302], [2.117, 0.875, 7.632], [9.033, 1.733, 12.924], [3.246, 7.139, 5.195], [9.157, 5.873, 8.26], [3.35, 10.203, 9.824], [4.266, 7.493, 22.984], [2.655, 4.057, 17.04], [0.769, 10.307, 22.939], [5.904, 9.706, 18.727], [8.513, 1.369, 18.445], [0.768, 3.687, 21.449], [4.269, 8.939, 21.462], [10.046, 7.197, 17.057], [6.02, 5.102, 20.968], [2.525, 4.93, 18.783], [5.703, 0.839, 13.497], [7.227, 6.56, 15.487], [4.267, 3.686, 21.452], [10.335, 3.965, 13.905], [1.424, 8.586, 15.72], [6.02, 10.352, 20.978], [0.767, 5.053, 22.924], [7.766, 10.306, 22.939], [7.77, 5.054, 22.924], [2.518, 5.101, 20.968], [7.606, 6.141, 18.122], [9.273, 3.857, 17.046], [2.108, 0.311, 19.02], [7.765, 2.249, 22.98], [0.866, 9.296, 19.31], [7.765, 7.494, 22.983], [4.06, 9.128, 19.277], [6.017, 6.349, 22.554], [9.535, 10.202, 18.84], [4.266, 2.247, 22.982], [0.768, 8.941, 21.465], [8.762, 5.769, 16.586], [8.045, 7.494, 13.836], [2.519, 2.572, 21.167], [9.518, 7.826, 21.173], [7.768, 8.94, 21.463], [9.517, 10.353, 20.983], [6.122, 4.916, 18.528], [6.017, 7.826, 21.171], [2.517, 10.353, 20.98], [9.517, 6.348, 22.554], [9.516, 1.105, 22.563], [2.517, 6.348, 22.554], [4.282, 4.132, 19.322], [9.609, 3.096, 18.798], [0.768, 2.249, 22.979], [7.141, 2.027, 17.137], [6.017, 1.102, 22.561], [5.722, 0.929, 17.908], [9.038, 0.258, 14.304], [5.106, 3.502, 11.942], [3.474, 2.684, 13.838], [0.47, 1.384, 18.88], [6.313, 3.75, 16.952], [7.712, 3.653, 19.33], [9.517, 2.574, 21.169], [4.272, 10.305, 22.936], [2.748, 10.315, 17.297], [4.269, 5.052, 22.925], [2.512, 6.707, 17.855], [9.893, 9.841, 16.956], [7.843, 1.161, 15.561], [3.285, 8.406, 17.142], [9.518, 5.101, 20.967], [6.016, 2.573, 21.168], [7.766, 3.688, 21.45], [2.518, 7.827, 21.172], [5.016, 6.016, 17.101], [3.359, 5.417, 15.825], [2.518, 1.104, 22.562], [7.795, 9.202, 19.268], [0.768, 7.493, 22.983], [4.072, 1.112, 13.966], [1.674, 9.634, 14.24], [4.793, 9.244, 12.013], [5.445, 8.678, 17.059], [3.75, 7.268, 13.11], [6.0, 9.624, 13.262], [7.78, 9.57, 13.084], [1.939, 5.4, 10.987], [4.585, 5.028, 14.211], [0.826, 3.991, 19.337], [3.868, 7.464, 15.441], [7.056, 1.865, 11.8], [0.868, 2.824, 11.973], [0.409, 5.603, 13.785], [1.902, 5.872, 14.601], [0.602, 6.311, 12.009], [5.663, 7.31, 15.899], [8.24, 6.576, 12.083], [9.37, 8.717, 14.853]]}, "structure_after_r2SCAN": {"cell_angstrom": [10.5, 10.5, 28.0], "elements": "O Si Si O Si Si O O O O O O O O Si Si O Si O O Si O Si O O O O O O O O O Si Si Si Si O Si O O O O O O O O O Si Si Si O O Si O Si Si Si O O Si O Si O O O O O O O O Si O O O O Hf O Hf Hf O O Hf O O Hf O O O O O O O O O Hf O O O O Hf Hf O Hf Hf Hf O O Hf O Hf O O Hf Hf Hf O Hf O Hf Hf O Hf O O O O O O O O O O O O Hf O O Hf O O Hf Hf O O Al Al O O Ca Al O Al O O O Ca O Al O O Al O O", "tags": "0011110101001001111010101000011110000011100111111000010001011110000010012121122121112112222211121212122112222122222112121111111221211112222112121111111111111111111", "positions_angstrom": [[3.792, 8.636, 7.403], [7.759, 6.128, 5.67], [9.387, 1.142, 9.104], [2.65, 7.057, 10.761], [10.451, 8.764, 8.677], [10.38, 8.77, 16.258], [2.529, 9.743, 5.474], [4.215, 4.909, 9.607], [0.84, 8.974, 7.277], [9.632, 7.408, 8.541], [9.82, 1.981, 7.805], [0.315, 0.647, 5.785], [0.649, 8.643, 10.178], [5.934, 2.507, 5.379], [5.158, 8.145, 8.144], [1.351, 7.825, 11.375], [1.782, 8.669, 12.685], [3.201, 1.046, 8.828], [3.368, 10.206, 14.52], [5.305, 6.587, 7.762], [1.195, 2.789, 10.31], [7.894, 6.068, 7.281], [5.411, 4.179, 10.444], [7.062, 10.428, 5.334], [6.058, 2.971, 9.631], [6.581, 5.103, 5.222], [7.075, 1.338, 7.532], [5.059, 8.904, 5.096], [7.426, 7.683, 5.261], [5.214, 8.383, 9.71], [0.561, 0.447, 14.037], [5.847, 0.434, 10.191], [8.101, 5.415, 11.134], [0.003, 4.905, 5.809], [1.467, 10.311, 6.558], [2.9, 5.617, 5.603], [6.392, 8.9, 7.402], [5.436, 4.038, 5.687], [3.022, 4.855, 12.188], [6.5, 5.299, 10.824], [7.954, 1.473, 9.743], [0.161, 3.307, 5.656], [8.515, 2.015, 5.483], [8.648, 4.058, 11.858], [9.613, 6.492, 14.57], [0.098, 1.629, 10.06], [2.65, 2.185, 9.864], [9.918, 3.256, 12.625], [6.207, 1.489, 8.901], [7.073, 1.446, 5.913], [10.377, 5.223, 7.408], [4.625, 1.343, 8.111], [3.629, 8.592, 5.767], [8.812, 5.272, 9.689], [6.535, 8.962, 5.762], [9.963, 1.967, 6.185], [4.356, 5.309, 8.027], [1.249, 4.331, 9.81], [9.2, 5.596, 5.088], [4.019, 3.971, 13.059], [6.094, 8.295, 14.141], [4.763, 9.745, 10.456], [9.494, 10.054, 8.8], [1.372, 5.433, 5.135], [4.016, 4.548, 5.016], [2.956, 5.472, 7.228], [5.168, 4.098, 7.302], [2.117, 0.875, 7.632], [9.102, 1.862, 12.751], [3.246, 7.139, 5.195], [9.157, 5.873, 8.26], [3.355, 10.24, 9.834], [4.501, 8.314, 23.075], [2.694, 4.649, 17.208], [1.004, 11.129, 23.03], [6.113, 10.173, 18.583], [8.782, 1.936, 18.488], [1.003, 4.509, 21.54], [4.504, 9.76, 21.553], [10.154, 7.408, 17.057], [6.255, 5.924, 21.059], [2.729, 5.695, 18.87], [5.756, 0.917, 13.529], [7.291, 6.738, 15.417], [4.502, 4.508, 21.543], [10.342, 4.111, 13.885], [1.41, 8.817, 15.636], [6.255, 11.174, 21.069], [1.002, 5.874, 23.015], [8.001, 11.128, 23.03], [8.005, 5.875, 23.016], [2.753, 5.923, 21.06], [7.628, 6.751, 18.041], [9.462, 4.191, 17.089], [2.428, 0.803, 19.028], [8.001, 3.07, 23.071], [1.11, 9.909, 19.425], [8.001, 8.315, 23.074], [4.334, 10.104, 19.408], [6.252, 7.17, 22.645], [9.785, 10.771, 18.932], [4.501, 3.068, 23.074], [1.003, 9.762, 21.556], [8.789, 6.049, 16.605], [8.139, 7.676, 13.821], [2.754, 3.394, 21.258], [9.753, 8.648, 21.264], [8.003, 9.762, 21.554], [9.752, 11.174, 21.074], [6.352, 5.373, 18.586], [6.252, 8.647, 21.262], [2.752, 11.175, 21.071], [9.752, 7.169, 22.646], [9.751, 1.927, 22.654], [2.752, 7.17, 22.645], [4.481, 4.856, 19.396], [9.91, 3.626, 18.92], [1.003, 3.071, 23.07], [7.626, 2.518, 16.991], [6.252, 1.923, 22.652], [6.184, 1.319, 17.62], [9.151, 0.434, 14.156], [5.098, 3.466, 11.897], [3.474, 2.658, 13.81], [0.77, 1.955, 18.917], [6.768, 4.257, 16.982], [8.028, 4.355, 19.427], [9.752, 3.395, 21.26], [4.507, 11.126, 23.027], [2.903, 10.767, 17.234], [4.504, 5.874, 23.016], [2.739, 7.493, 17.98], [10.075, 10.099, 17.106], [8.24, 1.6, 15.409], [3.303, 8.903, 16.759], [9.754, 5.923, 21.058], [6.251, 3.395, 21.259], [8.002, 4.51, 21.541], [2.753, 8.649, 21.263], [5.112, 6.242, 17.027], [3.527, 5.614, 15.759], [2.753, 1.925, 22.653], [7.986, 9.88, 19.338], [1.003, 8.315, 23.074], [4.147, 1.136, 14.07], [1.735, 9.724, 14.105], [4.825, 9.337, 12.011], [5.475, 8.999, 17.005], [3.86, 7.276, 13.006], [6.102, 9.741, 13.183], [7.876, 9.726, 12.981], [1.964, 5.412, 10.954], [4.656, 4.974, 14.161], [1.023, 4.73, 19.413], [3.979, 7.601, 15.299], [7.088, 1.969, 11.764], [0.858, 3.036, 11.892], [0.486, 5.731, 13.8], [2.031, 6.002, 14.513], [0.655, 6.374, 11.987], [5.76, 7.553, 15.912], [8.227, 6.728, 12.051], [9.314, 8.979, 14.99]]}, "run_times": ["melt and quench of 2 cells with the learned potential PET-MAD, 64 runs (163 atoms): 1,989 to 5,285 s each on 4 vCPUs (AMD EPYC, Intel Xeon).", "r²SCAN relaxation, 127 runs (163 atoms): 100 to 832 s each on 16 vCPUs (AMD EPYC, Intel Xeon).", "HSE06 single point, 4 runs (163 atoms): 403 to 799 s each on 16 vCPUs (AMD EPYC, Intel Xeon)."]}